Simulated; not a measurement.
{"formula": "C6H8NO3P", "space_group": "P2_1", "property": "refractive index and optical absorption", "method": {"name": "r²SCAN+rVV10 by independent particles, moved to HSE06's gap, without excitons, local fields, phonons or spin–orbit coupling", "program": "dft", "known_error": "In our tests on three crystals of molecules or rare-gas atoms the refractive index was 6 to 9% too high, partly because their relaxed cells are denser than the measured ones."}, "notes": ["Local fields, which are strong in a molecule or a molecular ion, would lower the index most along its bonds, and can halve the birefringence, though they hardly changed a carbonate's.", "The onsets rest on HSE06's gap, which is too narrow in such crystals, and leave out excitons, which lower a real edge and so take back much of that error, or reverse it. In our two tests, that gap lay 0.3 and 0.4 eV above the measured edge of absorption.", "Coordinates of k are in the reciprocal axes of the conventional cell.", "The remaining notes are on the crystal's structure and ground state.", "In a crystal of molecules, the gap in r²SCAN+rVV10 was typically 35 to 45% narrower than by G₀W₀ in our tests."], "structure": {"cell": {"a": 7.02, "b": 6.102, "c": 8.475, "beta": 100.33}, "sites": [["C", "2a", 0.1746, 0, 0.4322], ["C", "2a", 0.2104, 0.1317, 0.3072], ["C", "2a", 0.2127, 0.08, 0.5877], ["C", "2a", 0.2842, 0.3421, 0.3348], ["C", "2a", 0.2871, 0.2912, 0.6185], ["C", "2a", 0.323, 0.4209, 0.4913], ["H", "2a", 0.0404, 0.9575, 0.1258], ["H", "2a", 0.117, 0.8363, 0.4077], ["H", "2a", 0.1726, 0.1608, 0.0572], ["H", "2a", 0.1853, 0.9765, 0.6851], ["H", "2a", 0.2835, 0.9297, 0.131], ["H", "2a", 0.3146, 0.442, 0.2362], ["H", "2a", 0.3819, 0.5843, 0.5146], ["H", "2a", 0.4088, 0.7031, 0.9196], ["P", "2a", 0.3374, 0.3801, 0.8236], ["O", "2a", 0.1672, 0.3215, 0.9029], ["O", "2a", 0.3593, 0.6361, 0.8102], ["O", "2a", 0.4714, 0.7795, 0.0955], ["N", "2a", 0.1736, 0.0412, 0.1465]], "relaxed_in": "r²SCAN+rVV10", "starting_structure": "a measured one from the Crystallography Open Database"}, "values": {"refractive_index_at_long_wavelengths": 1.71, "electronic_permittivity": 2.93, "refractive_index_at_589_nm": 1.75, "refractive_index_at_589_nm_by_polarisation": {"nearly perpendicular to the bc plane": 1.6, "along b": 1.77, "at 4° from c": 1.86}, "birefringence_at_long_wavelengths": 0.23, "birefringence_at_589_nm": 0.259, "abbe_number": 29, "onset_of_direct_absorption_at_1_per_μm_eV": 5.09, "onset_above_band_gap_eV": 0.01, "onset_of_direct_absorption_at_10_per_μm_eV": 5.36, "direct_absorption_at_589_nm_per_μm": 0, "efficiency_of_an_ideal_solar_cell_0.5_μm_thick_by_direct_absorption_percent": 0.0}, "ground_state": {"method": "r²SCAN+rVV10", "program": "dft", "energy_above_hull_meV_per_atom": 132, "magnetic_order": "none"}, "notes_on_the_results": {"notes": ["Every transition is moved up by 0.84 eV, which makes the least direct gap 5.08 eV, as in HSE06. That is also its band gap.", "The transition across r²SCAN+rVV10's least direct gap, at the zone-boundary point k = (0, 0, 0.5), is weak: its Kane energy 2|p|²/m is 0.43 eV, as a mean over polarisations. The first transition at that point whose mean Kane energy is 1 eV or more lies 0.62 eV higher.", "Some polarisation reaches 1 per μm at 5.08 eV, and at 5.36 eV all of them do, a spread of 0.28 eV. The first polarisation lies along b and the last at 19° from a, 90° apart.", "Up to 12 eV, the mean ε₂, smoothed by 0.1 eV, has a peak of 6.3 at 6.0 eV."]}, "run_times": {"this_property": ["HSE06 single point with band energies (38 atoms, 18 k-points, bands at 6 k-points): 22 s on 16 vCPUs (AMD EPYC).", "r²SCAN+rVV10 single point with independent-particle optics (38 atoms, 48 k-points, 149 bands, k·p interpolation between the k-points): 21 s on 16 vCPUs (AMD EPYC).", "r²SCAN+rVV10 single point with independent-particle optics (38 atoms, 48 k-points, 1 k-point for the optics, 57 empty bands): 22 s on 16 vCPUs (AMD EPYC).", "Together these used 17 vCPU-minutes."]}}